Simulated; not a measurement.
{"formula": "Ti10Sn6Si", "space_group": "P-31m", "property": "Mössbauer parameters", "of": {"nucleus": "119Sn"}, "method": {"name": "r²SCAN", "program": "dft", "known_error": "In our tests its isomer shifts missed 27 measured ones by 0.12 mm/s on average, and its splittings were typically a quarter off, and too large for tin(II)."}, "notes": ["The parameters are for atoms at rest. Velocities are for the γ ray of 23.87 keV. The splitting has the sign of eQVzz, for the excited level's tabulated quadrupole moment Q of −132 mb (Stone, IAEA, INDC(NDS)-0833, 2021).", "The hyperfine field rests on the calculated magnetic order, leaves out its orbital and dipolar parts, and isn't given as a value. At Sb in Pd₂MnSb it was 15% too large (Phys. Rev. C 13, OSTI 7362589).", "The isomer shift is against CaSnO₃ or SnO₂, from the density at the nucleus by a straight line that is fitted to the measured shifts of 27 sites. How well it ranks similar crystals hasn't been tested.", "Spin–orbit coupling is left out, which can move the gradients at and beside Sn. In our tests it moved some heavy elements' by next to nothing, and Bi's in Bi₂Se₃ by over half.", "The gradients are those of the magnetic state, whose order, uneven filling of the orbitals or slight distortion can give a site a gradient or an asymmetry that the structure's symmetry forbids.", "Where the asymmetry is near 1, the signs and Vzz's axis say little."], "caution": "The crystal's structure or ground state is in some doubt; see the notes after the results.", "structure": {"cell": {"a": 8.108, "c": 5.52}, "sites": [["Ti", "2c", "1/3", "2/3", 0], ["Ti", "2d", "1/3", "2/3", 0.5], ["Ti", "6k", 0.2542, 0, 0.2577], ["Sn", "6k", 0.391, 0, 0.7518], ["Si", "1a", 0, 0, 0]], "relaxed_in": "r²SCAN", "starting_structure": "a guess, made by putting other elements into another crystal's structure, and relaxing or resizing it with learned potentials"}, "values": {"sites": {"Sn": {"isomer_shift_mm_per_s": 1.69, "quadrupole_splitting_mm_per_s": -1.05, "Vzz_1e21_V_per_m2": 11.3, "asymmetry": 0.88, "Vzz_axis": "towards a neighbouring Ti", "contact_hyperfine_field_T": null}}}, "ground_state": {"method": "r²SCAN", "program": "dft", "energy_above_hull_meV_per_atom": 0, "magnetic_order": "antiferromagnetic"}, "notes_on_the_results": {"notes": ["At Sn the calculation gives a contact hyperfine field of size 2.4 T.", "By Löwdin's projections, Sn's valence shell holds 1.38 s and 3.26 p electrons, of which the p orbital along the axis of Vzz holds 1.00 electrons, and the two across it 1.13 each on average. These counts move charge from anions to cations, so they compare only between sites with like neighbours, and to about 0.03 electron. In our tests an imbalance of under 0.2 electron followed the gradient poorly. In a few test crystals an s electron was worth about +3.6 mm/s of shift, and a p electron −0.4.", "The remaining notes are on the crystal's structure and ground state.", "Only some starts reach its moments, and DFT often gives such a metal moments that the real one lacks, so this one's may not be real."]}, "run_times": {"this_property": ["r²SCAN single point with electric field gradients, 2 runs (34 atoms, spin-polarised): 2.3 min (81 k-points) and 4.1 min (245 k-points) on 16 vCPUs (AMD EPYC).", "r²SCAN single point (34 atoms, 180 k-points, spin-polarised): 4.0 min on 16 vCPUs (AMD EPYC).", "Together these used 2.8 vCPU-hours."]}}